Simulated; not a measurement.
{"formula": "CsLaP4O12", "space_group": "P2_1", "property": "an insulator's quasiparticle gap, as photoemission measures it", "method": {"name": "a repeat of G₀W₀, starting from the crystal as relaxed in r²SCAN", "program": "VASP 6.6.1", "settings": {"start": "r²SCAN"}, "as_run": ["G₀W₀ was repeated only on a coarser k-mesh and with the smaller bases, with no estimate of the repeat's own error. The corrections for finer meshes and for the largest basis are our DFT code's in both results, and are unchecked."], "by_quantity": ["band gap, least direct gap: G₀W₀ from r²SCAN"], "the_first_calculation_in_general": "One step of many-body perturbation theory corrects a starting functional's band edges for screened exchange and correlation. Excitons, phonons and spin–orbit coupling, which usually lower absorption edges, are left out. Started from r²SCAN it averaged 0.1 eV above 24 simple solids' measured gaps, and started from HSE06 0.3, scattering by 0.2. From r²SCAN, shallow filled d levels left gaps too narrow, by 1.4 eV in CuCl and 0.5 in ZnO, probably partly because our basis is incomplete. Our DFT code calculates the quasiparticle levels. Our own scripts extrapolate them in plane waves and k-points, interpolate the corrections onto the crystal's denser bands, and for heavy atoms may estimate spin–orbit coupling from its effect in r²SCAN."}, "caution": "Some of these results are doubtful; see the notes after them.", "values": {"band_gap_by_G₀W₀_from_r²SCAN_in_eV": 9.04, "least_direct_gap_by_G₀W₀_from_r²SCAN_in_eV": 9.05, "excess_of_the_least_direct_gap_over_the_band_gap_by_G₀W₀_from_r²SCAN_in_eV": 0}, "structure": {"cell": {"a": 7.262, "b": 9.34, "c": 8.883, "beta": 99.41}, "sites": [["Cs", "2a", 0.173, 0.0025, 0.1777], ["La", "2a", 0.2968, 0.837, 0.6973], ["P", "2a", 0.1479, 0.4621, 0.5441], ["P", "2a", 0.1956, 0.41, 0.2278], ["P", "2a", 0.4158, 0.6111, 0.072], ["P", "2a", 0.4392, 0.2299, 0.6267], ["O", "2a", 0.0038, 0.8674, 0.8161], ["O", "2a", 0.0355, 0.8883, 0.4897], ["O", "2a", 0.1591, 0.5979, 0.6316], ["O", "2a", 0.2281, 0.4917, 0.3893], ["O", "2a", 0.2291, 0.5382, 0.1157], ["O", "2a", 0.2926, 0.3546, 0.6406], ["O", "2a", 0.3445, 0.2999, 0.2312], ["O", "2a", 0.3458, 0.0893, 0.5931], ["O", "2a", 0.3557, 0.6826, 0.924], ["O", "2a", 0.424, 0.783, 0.4676], ["O", "2a", 0.427, 0.0068, 0.9102], ["O", "2a", 0.4559, 0.7346, 0.1984]], "relaxed_in": "r²SCAN", "starting_structure": "a measured one from the Crystallography Open Database"}, "notes_on_the_results": {"notes": ["VASP repeated G₀W₀ from r²SCAN on the ground state's structure, with its own PAW files, on 2 k-points. A band edge lies off that mesh, so the two codes are taken to differ there as they do on it. VASP also repeated the runs that extrapolate the basis, up to a cutoff of 165 eV in the screening, on a coarse mesh. The corrections for finer meshes and higher cutoffs are our DFT code's.", "Band gap by G₀W₀: 9.04 eV with VASP's runs in place of those of our DFT code, against 9.17 from our DFT code alone.", "G₀W₀ was repeated only on a coarser k-mesh and with the smaller bases, with no estimate of the repeat's own error. The corrections for finer meshes and for the largest basis are our DFT code's in both results, and are unchecked."]}, "run_times": {"this_calculation": ["VASP, G₀W₀@r²SCAN quasiparticle energies with their ground state, 3 runs (36 atoms, 2 k-points): from 18 min (1,560 bands, 105 eV screening cutoff) to 24 min (1,440 bands, 100 eV screening cutoff) on 60 vCPUs, summing to 66 min."]}}